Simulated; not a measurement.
{"property": "core-level binding energies and their shifts (XPS)", "surface": "bare Ir(111)", "species": "What this step leaves on the surface.", "step": "Dissociative adsorption, on bare Ir(111): GaMe₃ dissociates at its bond to Me", "equation": "GaMe₃ → GaMe₂* + Me*", "notation": "A star marks what is bound to the surface. Me is methyl.", "molecules": ["GaMe₃, trimethylgallium (TMGa)"], "structure_from": "r²SCAN+rVV10 in our DFT code relaxed it, after a search with a learned potential. In that functional the step's energy is -2.32 eV, where a negative one is downhill. That doesn't show that the step occurs, and the product may have lower forms.", "series": ["Core levels after a step on several surfaces: GaMe₃ dissociates at its bond to Me, changing the surface", "Core levels after a step on bare Ir(111): MMe₃ dissociates at its bond to Me, changing the central atom M"], "slab": "The slab was cut from the bulk crystal, with 4 atomic layers. The lowest 2 are held at the bulk's places. Here its cell has 64 Ir, Ga, 3 C and 9 H in all, on 1.02 nm², which makes 0.98 of the added species per nm².", "definition": "A binding energy is the energy that takes one electron out of that atom's core shell, with the other electrons relaxed and the nuclei held, as in the main line of an X-ray photoelectron spectrum (XPS). It counts from the Fermi level. For a shift from a gas, the clean face's work function is added. A shift is this line less the other, so that a positive one is a higher binding energy. Its initial-state part is the change in the depth of the shell's Kohn–Sham level without a hole, and its final-state part is the rest, which is negative where the hole is better screened. Satellites, multiplets and vibrations are left out.", "method": "Plane-wave PAW DFT in VASP 6.6.1, in r²SCAN, RPBE and PBEsol, all on that one structure, with a cutoff of 450 eV, real-space projectors, Gaussian smearing of 0.15 eV, a shifted 3×3 mesh, and the Coulomb kernel cut off across the vacuum. The PAW files are Ir, Ga_d, C and H. Each energy is the difference of two self-consistent total energies, with and without the hole (ΔSCF). The hole is spherical and has no spin, and the rest of the core is frozen. The runs have no spin. The electron goes to the Fermi level. Our own classical correction, for a charge and its mirror image with the calculated dipole, takes out the repulsion of the hole's periodic images. Charges are Bader's, from critic2, and count the hole's own. They're only a rough guide to a shift, since a hole makes its atom's basin swell, and the border between two atoms of one element moves easily. So a species' gain of Bader electrons overstates what the hole draws from the slab, most of all where its atom is bonded to the surface. A bond here is a distance within about 0.4 Å of the sum of two covalent radii.", "scale": "The calculation gives only differences, so each functional is made to match one measured line of each element, which no shift depends on: Ga 2p3/2 at 1116.4 eV from the Fermi level in gallium (as given by the X-Ray Data Booklet); C 1s at 290.84 eV in CH4 gas (as given by Wang and Chong, 2025); Ir 4f7/2 at 60.8 eV from the Fermi level in iridium (as given by the X-Ray Data Booklet).", "known_errors": "Our lab check was on faces of metals, clean and with atoms or small molecules. r²SCAN missed 19 measured shifts of the substrate's own top atoms by 0.07 eV on average, or 20% of their mean size (RPBE by 0.06 eV and PBEsol by 0.06 eV), and by 0.1 at most, and had the right sign in 15 of the 15 of 0.2 eV or more. It missed 34 binding energies by 0.20 eV on average, or 0.05% (RPBE by 0.26 eV and PBEsol by 0.27 eV), and by 0.7 at most. In a change of those from one species or surface to another it missed by 0.29 eV, or 23% of the changes' mean size. That met our own marks. It had no case like this one, with such a species on this sort of substrate, so these values' errors may be larger. The scale of Ga is set in a metallic crystal, and carries over to other materials less well. On such scales r²SCAN's binding energies of gases were off from measurements by -0.1 to +0.1 eV for Sn, -1.2 to -0.3 eV for Ti, -1.1 to -0.3 eV for Cr, +0.3 to +0.4 eV for Fe and +0.2 to +0.9 eV for Co (at most 0.3%), and no other element was tested. A distance between such a line and another element's has that error too, and shifts between like compounds should be surer. On the molecules by which we chose the PAW files, r²SCAN's shifts differed on average from those of all-electron PySCF, whose whole core relaxes, by 0.04 eV for Ga (2%; 4 molecules; 0.29 eV in the final-state part alone) and 0.05 eV for C (1%; 10 molecules; 0.03 eV in the final-state part alone). No all-electron calculation has tested the frozen core of Ir. In tests on Al, Cu or Ru, a line moved by 0.02 eV on average and 0.07 at most with the holes twice as far apart, at the same coverage (6 holes, in PBEsol); by 0.01 eV on average and 0.02 at most with a finer k-mesh (6 holes, in PBEsol); by 0.04 eV on average and 0.14 at most with a cutoff of 600 eV and exact projectors (6 holes, in r²SCAN). At the top of a tall species the holes' distance moved one by 0.11 eV. No thicker slab of a metal was tested. No shift of a surface species from a free molecule was checked against measurements, and such a one also has the error of the face's vacuum level. The lines are for this coverage, and include the field of the species in the other cells. In three PBEsol tests outside metals, a quarter of the coverage moved a line by 0.14 to 0.37 eV, or 14 to 27% of the species' change to the vacuum level. A line also depends on its structure: bonds 0.02 Å shorter moved one molecule's Hf 4f by 0.22 eV.", "substrate": {"about": "Its own lines are of a hole in a supercell of 64 atoms of the bulk crystal, at the slab's calculated lattice. The scales' crystals have lattices of their own, so even a pure metal's line can differ a little from the one that sets its scale.", "binding_energy_eV": {"Ir 4f7/2": {"r²SCAN": 60.81, "RPBE": 60.81, "PBEsol": 60.81}}, "clean_face's_work_function_eV": {"r²SCAN": 5.56, "RPBE": 5.35, "PBEsol": 5.64}, "work_function_with_the_species_in_r²SCAN_eV": 5.01}, "lines": [{"line": "Ga 2p3/2", "atom": "Ga1", "which_is": "Ga in C2H6Ga, bonded to 2 C, and to 3 Ir of the surface", "atoms_like_it_with_itself": 1, "bond_lengths_ang": {"C": [1.99, 1.99], "surface Ir": [2.65, 2.65, 2.67]}, "height_over_the_clean_face's_outermost_heavy_atom_ang": 2.2, "binding_energy_eV": {"r²SCAN": 1115.9, "RPBE": 1115.91, "PBEsol": 1115.89}, "shifts": [{"from": "free GaMe3's Ga bonded to 3 C", "eV": {"r²SCAN": -1.7, "RPBE": -1.75, "PBEsol": -1.54}, "initial-state_part_in_r²SCAN_eV": 1.38, "final-state_part_in_r²SCAN_eV": -3.08}], "in_r²SCAN": {"bader_charge_without_and_with_the_hole_e": [1.03, 1.11], "species'_gain_of_bader_electrons_with_the_hole": 0.86, "correction_for_the_hole's_images_already_included_eV": -0.01}}, {"line": "C 1s", "atom": "C2", "which_is": "C in CH3, bonded to 3 H, and to Ir of the surface", "atoms_like_it_with_itself": 1, "bond_lengths_ang": {"H": [1.09, 1.09, 1.09], "surface Ir": [2.11]}, "height_over_the_clean_face's_outermost_heavy_atom_ang": 2.2, "binding_energy_eV": {"r²SCAN": 282.7, "RPBE": 282.8, "PBEsol": 282.82}, "shifts": [{"from": "free GaMe3's C bonded to 3 H and Ga", "eV": {"r²SCAN": -1.32, "RPBE": -1.4, "PBEsol": -1.21}, "initial-state_part_in_r²SCAN_eV": 1.53, "final-state_part_in_r²SCAN_eV": -2.85}], "in_r²SCAN": {"bader_charge_without_and_with_the_hole_e": [-0.13, -1.11], "species'_gain_of_bader_electrons_with_the_hole": 0.74, "correction_for_the_hole's_images_already_included_eV": -0.02}}, {"line": "C 1s", "atom": "C3", "which_is": "C in C2H6Ga, bonded to 3 H and Ga", "atoms_like_it_with_itself": 2, "bond_lengths_ang": {"H": [1.09, 1.09, 1.09], "Ga": [1.99]}, "height_over_the_clean_face's_outermost_heavy_atom_ang": 3.3, "binding_energy_eV": {"r²SCAN": 282.64, "RPBE": 282.76, "PBEsol": 282.77}, "shifts": [{"from": "free GaMe3's C bonded to 3 H and Ga", "eV": {"r²SCAN": -1.37, "RPBE": -1.44, "PBEsol": -1.26}, "initial-state_part_in_r²SCAN_eV": 1.13, "final-state_part_in_r²SCAN_eV": -2.5}], "in_r²SCAN": {"bader_charge_without_and_with_the_hole_e": [-0.41, -1.22], "species'_gain_of_bader_electrons_with_the_hole": 0.55, "correction_for_the_hole's_images_already_included_eV": -0.08}}, {"line": "Ir 4f7/2", "atom": "Ir4", "which_is": "surface Ir bonded to 9 Ir, and to Ga of the species", "atoms_like_it_with_itself": 3, "bond_lengths_ang": {"Ir": "2.68 to 2.74", "species Ga": [2.65]}, "height_over_the_clean_face's_outermost_heavy_atom_ang": 0.0, "binding_energy_eV": {"r²SCAN": 60.33, "RPBE": 60.34, "PBEsol": 60.35}, "shifts": [{"from": "the substrate's own line", "eV": {"r²SCAN": -0.48, "RPBE": -0.47, "PBEsol": -0.45}, "initial-state_part_in_r²SCAN_eV": -0.5, "final-state_part_in_r²SCAN_eV": 0.02}], "in_r²SCAN": {"bader_charge_without_and_with_the_hole_e": [-0.14, -0.29], "range_of_the_like_atoms'_initial-state_shifts_from_this_one_eV": [-0.09, 0.03], "correction_for_the_hole's_images_already_included_eV": 0.0}}, {"line": "Ir 4f7/2", "atom": "Ir5", "which_is": "surface Ir bonded to 9 Ir, and to C of the species", "atoms_like_it_with_itself": 1, "bond_lengths_ang": {"Ir": "2.71 to 2.77", "species C": [2.11]}, "height_over_the_clean_face's_outermost_heavy_atom_ang": 0.1, "binding_energy_eV": {"r²SCAN": 60.48, "RPBE": 60.48, "PBEsol": 60.48}, "shifts": [{"from": "the substrate's own line", "eV": {"r²SCAN": -0.33, "RPBE": -0.32, "PBEsol": -0.32}, "initial-state_part_in_r²SCAN_eV": -0.43, "final-state_part_in_r²SCAN_eV": 0.1}], "in_r²SCAN": {"bader_charge_without_and_with_the_hole_e": [0.08, -0.11], "correction_for_the_hole's_images_already_included_eV": 0.0}}], "agreement_of_the_functionals": {"shifts_whose_sign_they_agree_on": 5, "shifts_whose_sign_they_disagree_on": 0, "their_mean_span": "0.12 eV, or 12% of the shifts' mean size"}, "clean_face's_top_atoms'_binding_energies_in_r²SCAN_eV": ["Ir bonded to 9 Ir, 0.0 Å deep: 60.34", "Ir bonded to 12 Ir, 2.2 Å deep: 60.96"], "structure": {"about": "In Å, with z along the outward normal. The atoms with lines are numbered, and the rest of the species and the slab's nearest atoms follow.", "cell_ang": [[10.844, 0.0, 0.0], [-5.422, 9.391, 0.0], [0.0, 0.0, 21.0]], "atoms": ["Ga1 0.00 0.00 0.00", "C2 -2.86 1.65 0.08", "C3 0.89 1.39 1.11", "Ir4 0.03 1.56 -2.14", "Ir5 -2.71 1.56 -2.03", "H 1.96 1.19 1.08", "H 0.51 1.30 2.13", "H 0.72 2.40 0.74", "H -1.92 2.04 0.49", "H -3.04 0.65 0.47", "H -3.67 2.31 0.38", "C -0.96 -1.37 1.07", "H -1.88 -1.76 0.62", "H -0.26 -2.21 1.19", "H -1.18 -0.93 2.04", "Ir -1.34 -0.81 -2.14", "Ir 1.40 -0.81 -2.12", "Ir -1.34 2.32 -4.32", "Ir 0.02 -0.02 -4.32", "Ir 1.37 2.33 -4.34", "Ir 1.38 3.90 -2.17", "Ir -4.05 3.92 -2.17", "Ir -5.42 1.54 -2.17", "Ir -1.33 3.92 -2.17", "Ir 2.75 1.56 -2.17", "Ir -4.06 -0.81 -2.17", "Ir -4.03 2.32 -4.32", "Ir -2.68 0.00 -4.32", "Ir 2.73 6.24 -2.17", "Ir -5.40 6.23 -2.17"]}, "run_times": ["the ground state of a slab in VASP, in PBEsol and then RPBE and then r²SCAN (77 atoms): 2,992 s on 16 vCPUs (AMD EPYC).", "a core hole of a slab in VASP, in PBEsol and then RPBE and then r²SCAN, 5 runs (77 atoms): 2,466 to 3,139 s each on 16 vCPUs (AMD EPYC, Intel Xeon)."]}